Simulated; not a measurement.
{"subject": "A step of wet etching: the Si–C bond of Si(OH)F₂–CH₂SiH₃, attacked in water by water, with 3 further water molecules", "context": "The cluster is a free molecule that stands for one site of SiC or SiCO, with no lattice to hold it. The etchant is met in rinses and every aqueous bath. Clusters and etchants are crossed systematically, so this needn't be a workable etch, and one step's rate isn't a film's etch rate.", "cluster_smiles": "O[Si:1](F)(F)[CH2:2][SiH3]", "etchant_smiles": "[OH2:3]", "numbered_atoms": "1 is the centre, 2 leaves it, and 3 or an atom like it attacks. Protons on N, O, S and halogens are free to move, so the names are of the starting forms.", "total_charge": 0, "method": {"search": "A learned potential (OrbMol-v2), with a correction for the solvent that we fitted to DFT, searched at random for the complexes, intermediates and saddles, with protons passing directly or by way of the other molecules. It kept only paths on which the named etchant breaks the named bond, though a water may bind the centre too, and which leave the cluster's other bonds whole. So an attack by another of the molecules, on another bond or on a capping group may be faster. Most of that search ran on a quicker network that we taught to copy the potential, which then refined the lowest. All structures are closed shells, so no path by way of radicals, or of the solid's own electrons and holes, was searched.", "structures_and_vibrations": "B3LYP-D4 in PySCF, in a C-PCM continuum of water with SMD's radii (but at least 2 Å for metals), then converged the lowest candidates, followed each saddle downhill to both its ends by relaxations in short steps, and gave the vibrations, by differences of its forces. Its basis is def2-SVP on H to F, and def2-TZVP on heavier atoms without the main groups' f functions, with diffuse functions on N, chalcogens and halogens. Every structure, vibration and energy here is from DFT or beyond. ", "energies": "Final energies are single points by PySCF, in the def2-TZVPD basis with density fitting, in SMD's continuum of water at 25 °C, with SMD18's radii for Br and I and at least 2 Å for each metal. Elements past Kr have def2's scalar-relativistic core potentials, and there is no other relativity, no spin–orbit coupling and no counterpoise correction. The second continuum is C-PCM, with 1.2 times the van der Waals radii (1.32 Å for H, and at least 2.4 Å for metals) and no surface tensions. The values in a vacuum are on the same structures. There most ions with two or more negative charges don't bind their last electrons, which only the basis holds in. CCSD(T) is a composite estimate of its basis limit in a vacuum, with ωB97M-V's solvation energy added: Hartree–Fock in quadruple zeta, MP2's correlation extrapolated from triple and quadruple zeta (both by PySCF), and Psi4's DLPNO-CCSD(T) less its local MP2 in triple zeta, with its normal cut-offs, but for a tight one on pairs and looser ones on triples. The bases are jun-cc-pV(n+d)Z for H, B to F and Al to Cl, cc-pwCVnZ for the d block, and aug-cc-pwCVnZ less its highest diffuse shell for the heavier p block, with core potentials from Cu on. The d block's outer cores and the heavier p block's d shells are correlated, and other cores are frozen. On 14 small reactions of ours, the local approximation was 0.014 eV (0.6% of their mean size) from canonical CCSD(T) on average, and at most 0.04 eV (3%), and bound every complex a little too weakly.", "charges_and_bond_orders": "Charges, Wiberg's bond orders (both in intrinsic atomic orbitals) and frontier levels are ωB97M-V's in SMD. Atoms are numbered by their lines in that point's own structure, and angles are in degrees.", "free_energies": "A free energy adds to each method's energy the zero-point and thermal terms of a rigid rotor and harmonic oscillator, with Grimme's free-rotor entropy for soft modes, at 1 mol/L. Each state is the lowest arrangement that was found for it, with no symmetry number or entropy of conformers, so values are for one bond. Changes of conformer and of hydrogen bonds, the moves of protons away from an intermediate's centre or within the reactants' and products' complexes, and a metal's uptake of water are all taken to be fast.", "barriers_and_rates": "The barrier is the largest rise in free energy along the path, from the separate reactants, their complex, or any intermediate that is reached before that rise's top. B3LYP-D4, with estimated thermal terms, judges which minima off the path are so reached. But where such a minimum seemed deep enough to raise the barrier, and its way in lay within about 30 kJ/mol of that top, ωB97M-V at 25 °C settles it for all methods. Every method's barrier is along the path that is lowest by ωB97M-V, which needn't be its own lowest. Rates are Eyring's, with no tunnelling or recrossing. The continuum is that of pure water at 25 °C at every temperature, which is a rough stand-in for a hot or concentrated bath, and its own entropy is counted in the energy. Bringing molecules together costs a gas's entropy here, so a barrier from the separate reactants probably grows too fast with temperature, by roughly 15 kJ/mol in 100 K, and these rates give no reliable activation energy."}, "known_errors": "These calculations missed their check against measurements, in every method. On 31 measured rates of molecules in water, ωB97M-V's barriers are 13 kJ/mol (17%) off on average, which is over a hundredfold in rate. It orders 49 of 53 clearly different pairs of molecules' rates rightly, but its differences are about as far off as the measured ones are large. Against 19 etch rates of Si, Ge and their compounds, each taken as one site's barrier, it's 27 kJ/mol (30%) off, and orders only 16 of 21 clear pairs rightly, so it doesn't predict selectivities. Its 22 activation energies are 30 kJ/mol (51%) too low on average. No molecule tested an oxidation, fluoride's attack on Si, or any bond of Si or Ge but Si–O, and nothing tested HfO₂, ZrO₂, a low-k film or any III–V compound but AlN. In our own tests, three new searches in place of the one, with an earlier and less thorough way of following them up, moved 102 barriers by 4 kJ/mol (6%) on average, 13 of them by over 10, and by at most 26. Converging and vibrating the structures again in a triple-zeta basis on every atom moved 21 smaller cases' barriers by 1.2 kJ/mol (1.4%) on average, and by at most 4. The forces leave out the grid's response. Adding it, on a finer grid, moved 34 structures' free energies by 0.3 kJ/mol on average (0.4% of a typical barrier), and by at most 3.", "separate_reactants": {"about": "The zero of every level is the cluster alone at 1 mol/L, and the etchant together with its waters at 13.8 mol/L, which is pure water's 55.3 shared among such clusters, each in the continuum.", "cluster": {"centre": "Si2", "centre's_charge": 1.97, "centre's_neighbours": [{"atoms": "Si2–C5", "group": "CH₂(Si), which leaves", "length_ang": 1.821, "bond_order": 0.82, "charge": -1.16}, {"atoms": "Si2–O1", "group": "OH", "length_ang": 1.62, "bond_order": 0.81, "charge": -0.9, "hydrogen_bonds_accepted": 0, "angle_from_the_leaving_atom": 112}, {"atoms": "Si2–F3", "group": "F", "length_ang": 1.612, "bond_order": 0.63, "charge": -0.58, "hydrogen_bonds_accepted": 0, "angle_from_the_leaving_atom": 111}, {"atoms": "Si2–F4", "group": "F", "length_ang": 1.612, "bond_order": 0.63, "charge": -0.58, "hydrogen_bonds_accepted": 0, "angle_from_the_leaving_atom": 111}], "highest_filled_eV": -11.476, "lowest_empty_eV": 0.779}, "etchant_with_its_waters": {"molecules": "4 H₂O", "highest_filled_eV": -11.552}}, "mechanism": "associative: the centre takes a new group, and the bond breaks afterwards", "lowest_path_found": [{"point": "the reactants' complex", "molecules": "Si₂CH₆OF₂ + 4 H₂O", "free_energy_at_25_C_kJ_per_mol": {"ωB97M-V": 12.6, "PBE0-D3(BJ)": 7.2, "r²SCAN-D4": 7.9, "LC-ωPBE-D3(BJ)": 11.4, "CCSD(T)": 15.3, "ωB97M-V in C-PCM": 17.8}, "energy_without_thermal_terms_by_ωB97M-V_kJ_per_mol": -34.0, "centre": "Si2", "centre's_charge": 1.96, "centre's_neighbours": [{"atoms": "Si2–C5", "group": "CH₂(Si), which leaves", "length_ang": 1.828, "bond_order": 0.79, "charge": -1.16}, {"atoms": "Si2–O1", "group": "OH", "length_ang": 1.611, "bond_order": 0.82, "charge": -0.94, "hydrogen_bonds_accepted": 0, "angle_from_the_leaving_atom": 117}, {"atoms": "Si2–F3", "group": "F", "length_ang": 1.615, "bond_order": 0.63, "charge": -0.58, "hydrogen_bonds_accepted": 0, "angle_from_the_leaving_atom": 110}, {"atoms": "Si2–F4", "group": "F", "length_ang": 1.612, "bond_order": 0.63, "charge": -0.58, "hydrogen_bonds_accepted": 0, "angle_from_the_leaving_atom": 111}]}, {"point": "saddle 1", "what": "Between the two ends of its descents, Si2–O7 forms.", "unstable_mode_per_cm": "113i", "that_mode_mostly_changes": ["Si2–O7"], "free_energy_at_25_C_kJ_per_mol": {"ωB97M-V": 32.0, "PBE0-D3(BJ)": 37.8, "r²SCAN-D4": 32.3, "LC-ωPBE-D3(BJ)": 37.5, "CCSD(T)": 36.6, "ωB97M-V in C-PCM": 35.4}, "energy_without_thermal_terms_by_ωB97M-V_kJ_per_mol": -21.3, "note": "By ωB97M-V, with the thermal terms, it lies under a neighbouring minimum, and so is no barrier from that side.", "centre": "Si2", "centre's_charge": 1.9, "centre's_neighbours": [{"atoms": "Si2–C5", "group": "CH₂(Si), which leaves", "length_ang": 1.85, "bond_order": 0.78, "charge": -1.13}, {"atoms": "Si2–O1", "group": "OH", "length_ang": 1.631, "bond_order": 0.8, "charge": -0.92, "hydrogen_bonds_accepted": 0, "angle_from_the_leaving_atom": 123}, {"atoms": "Si2–F3", "group": "F", "length_ang": 1.66, "bond_order": 0.55, "charge": -0.63, "hydrogen_bonds_accepted": 0, "angle_from_the_leaving_atom": 99}, {"atoms": "Si2–F4", "group": "F", "length_ang": 1.631, "bond_order": 0.6, "charge": -0.59, "hydrogen_bonds_accepted": 0, "angle_from_the_leaving_atom": 118}, {"atoms": "Si2–O7", "group": "OH₂", "length_ang": 2.253, "bond_order": 0.23, "charge": -0.75, "hydrogen_bonds_accepted": 0, "angle_from_the_leaving_atom": 84}]}, {"point": "intermediate 1", "what": "an adduct", "molecules": "Si₂CH₈O₂F₂ + 3 H₂O", "free_energy_at_25_C_kJ_per_mol": {"ωB97M-V": 33.5, "PBE0-D3(BJ)": 35.9, "r²SCAN-D4": 29.8, "LC-ωPBE-D3(BJ)": 35.7, "CCSD(T)": 38.6, "ωB97M-V in C-PCM": 35.0}, "energy_without_thermal_terms_by_ωB97M-V_kJ_per_mol": -24.2, "centre": "Si2", "centre's_charge": 1.88, "centre's_neighbours": [{"atoms": "Si2–C5", "group": "CH₂(Si), which leaves", "length_ang": 1.859, "bond_order": 0.77, "charge": -1.13}, {"atoms": "Si2–O1", "group": "OH₂", "length_ang": 1.928, "bond_order": 0.38, "charge": -0.72, "hydrogen_bonds_accepted": 0, "angle_from_the_leaving_atom": 89}, {"atoms": "Si2–F3", "group": "F", "length_ang": 1.642, "bond_order": 0.59, "charge": -0.6, "hydrogen_bonds_accepted": 0, "angle_from_the_leaving_atom": 120}, {"atoms": "Si2–F4", "group": "F", "length_ang": 1.696, "bond_order": 0.52, "charge": -0.64, "hydrogen_bonds_accepted": 0, "angle_from_the_leaving_atom": 96}, {"atoms": "Si2–O9", "group": "OH", "length_ang": 1.673, "bond_order": 0.71, "charge": -0.87, "hydrogen_bonds_accepted": 1, "angle_from_the_leaving_atom": 123}]}, {"point": "saddle 2", "what": "Between the two ends of its descents, Si2–C5 breaks, H17 moves from O7 to C5 and H18 moves from O1 to O7.", "unstable_mode_per_cm": "655i", "that_mode_mostly_changes": ["O7–H17", "C5–H17"], "free_energy_at_25_C_kJ_per_mol": {"ωB97M-V": 160.2, "PBE0-D3(BJ)": 158.8, "r²SCAN-D4": 143.6, "LC-ωPBE-D3(BJ)": 159.3, "CCSD(T)": 174.1, "ωB97M-V in C-PCM": 168.0}, "energy_without_thermal_terms_by_ωB97M-V_kJ_per_mol": 113.4, "centre": "Si2", "centre's_charge": 1.9, "centre's_neighbours": [{"atoms": "Si2–C5", "group": "CH₃(Si), which leaves", "length_ang": 2.031, "bond_order": 0.46, "charge": -1.08}, {"atoms": "Si2–O1", "group": "OH", "length_ang": 1.655, "bond_order": 0.76, "charge": -0.92, "hydrogen_bonds_accepted": 0, "angle_from_the_leaving_atom": 124}, {"atoms": "Si2–F3", "group": "F", "length_ang": 1.696, "bond_order": 0.5, "charge": -0.65, "hydrogen_bonds_accepted": 0, "angle_from_the_leaving_atom": 86}, {"atoms": "Si2–F4", "group": "F", "length_ang": 1.7, "bond_order": 0.5, "charge": -0.65, "hydrogen_bonds_accepted": 0, "angle_from_the_leaving_atom": 85}, {"atoms": "Si2–O8", "group": "OH", "length_ang": 1.668, "bond_order": 0.71, "charge": -0.9, "hydrogen_bonds_accepted": 0, "angle_from_the_leaving_atom": 117}], "other_changing_bonds": [{"atoms": "C5–H17", "length_ang": 1.254, "bond_order": 0.53}, {"atoms": "O7–H17", "length_ang": 1.448, "bond_order": 0.24}]}, {"point": "the products' complex", "molecules": "SiH₂O₂F₂ + SiCH₆ + 3 H₂O", "free_energy_at_25_C_kJ_per_mol": {"ωB97M-V": -64.3, "PBE0-D3(BJ)": -62.0, "r²SCAN-D4": -71.7, "LC-ωPBE-D3(BJ)": -60.8, "CCSD(T)": -64.3, "ωB97M-V in C-PCM": -63.1}, "energy_without_thermal_terms_by_ωB97M-V_kJ_per_mol": -106.2, "centre": "Si2", "centre's_charge": 2.05, "centre's_neighbours": [{"atoms": "Si2–C5", "group": "CH₃(Si), which leaves", "length_ang": 4.193, "bond_order": 0, "charge": -0.88}, {"atoms": "Si2–O1", "group": "OH", "length_ang": 1.601, "bond_order": 0.82, "charge": -0.94, "hydrogen_bonds_accepted": 0}, {"atoms": "Si2–F3", "group": "F", "length_ang": 1.611, "bond_order": 0.62, "charge": -0.59, "hydrogen_bonds_accepted": 0}, {"atoms": "Si2–F4", "group": "F", "length_ang": 1.6, "bond_order": 0.63, "charge": -0.58, "hydrogen_bonds_accepted": 0}, {"atoms": "Si2–O8", "group": "OH", "length_ang": 1.602, "bond_order": 0.82, "charge": -0.94, "hydrogen_bonds_accepted": 0}]}], "barrier": {"at_25_C_kJ_per_mol": {"ωB97M-V": 160.2, "PBE0-D3(BJ)": 158.8, "r²SCAN-D4": 143.6, "LC-ωPBE-D3(BJ)": 159.3, "CCSD(T)": 174.1, "ωB97M-V in C-PCM": 168.0}, "range_over_the_methods_kJ_per_mol": 30.5, "that_range_as_percent_of_ωB97M-V's_barrier": 19, "by_ωB97M-V_it_runs": "from the separate reactants to saddle 2", "its_parts_by_ωB97M-V_kJ_per_mol": {"energy_in_a_vacuum": 155.4, "the_continuum": -42.1, "zero_point_energy": 0.0, "thermal_enthalpy": -2.0, "minus_T_times_entropy": 48.8}, "the_same_rise_by_the_structures'_B3LYP-D4_kJ_per_mol": 171.9}, "rates": [{"celsius": 25, "barrier_by_ωB97M-V_kJ_per_mol": 160.2, "log10_of_the_rate_per_second_in_pure_water": {"ωB97M-V": -15.3, "PBE0-D3(BJ)": -15.0, "r²SCAN-D4": -12.4, "LC-ωPBE-D3(BJ)": -15.1, "CCSD(T)": -17.7, "ωB97M-V in C-PCM": -16.6}}, {"celsius": 80, "barrier_by_ωB97M-V_kJ_per_mol": 169.6, "log10_of_the_rate_per_second_in_pure_water": {"ωB97M-V": -12.2, "PBE0-D3(BJ)": -12.0, "r²SCAN-D4": -9.8, "LC-ωPBE-D3(BJ)": -12.1, "CCSD(T)": -14.3, "ωB97M-V in C-PCM": -13.4}}, {"celsius": 160, "barrier_by_ωB97M-V_kJ_per_mol": 183.3, "log10_of_the_rate_per_second_in_pure_water": {"ωB97M-V": -9.2, "PBE0-D3(BJ)": -9.0, "r²SCAN-D4": -7.2, "LC-ωPBE-D3(BJ)": -9.0, "CCSD(T)": -10.8, "ωB97M-V in C-PCM": -10.1}}], "another_path": {"mechanism": "associative: the centre takes a new group, and the bond breaks afterwards", "points": ["the reactants' complex", {"point": "saddle 3", "what": "Between the two ends of its descents, Si2–O9 forms, H19 moves from O8 to O10 and H21 moves from O9 to O8.", "unstable_mode_per_cm": "468i", "that_mode_mostly_changes": ["O8–H19", "O10–H19"], "free_energy_at_25_C_kJ_per_mol": {"ωB97M-V": 70.3, "PBE0-D3(BJ)": 63.5, "r²SCAN-D4": 55.8, "LC-ωPBE-D3(BJ)": 65.3, "CCSD(T)": 83.5, "ωB97M-V in C-PCM": 84.3}, "energy_without_thermal_terms_by_ωB97M-V_kJ_per_mol": 17.5, "centre": "Si2", "centre's_charge": 1.87, "centre's_neighbours": [{"atoms": "Si2–C5", "group": "CH₂(Si), which leaves", "length_ang": 1.876, "bond_order": 0.73, "charge": -1.12}, {"atoms": "Si2–O1", "group": "OH", "length_ang": 1.684, "bond_order": 0.7, "charge": -0.92, "hydrogen_bonds_accepted": 0, "angle_from_the_leaving_atom": 122}, {"atoms": "Si2–F3", "group": "F", "length_ang": 1.661, "bond_order": 0.58, "charge": -0.61, "hydrogen_bonds_accepted": 0, "angle_from_the_leaving_atom": 120}, {"atoms": "Si2–F4", "group": "F", "length_ang": 1.721, "bond_order": 0.48, "charge": -0.66, "hydrogen_bonds_accepted": 0, "angle_from_the_leaving_atom": 92}, {"atoms": "Si2–O9", "group": "OH", "length_ang": 1.826, "bond_order": 0.49, "charge": -0.84, "hydrogen_bonds_accepted": 2, "angle_from_the_leaving_atom": 91}], "other_changing_bonds": [{"atoms": "O8–H19", "length_ang": 1.261, "bond_order": 0.37}, {"atoms": "O8–H21", "length_ang": 1.022, "bond_order": 0.67}, {"atoms": "O9–H21", "length_ang": 1.572, "bond_order": 0.17}, {"atoms": "O10–H19", "length_ang": 1.165, "bond_order": 0.46}]}, {"point": "intermediate 2", "what": "an adduct", "molecules": "Si₂CH₇O₂F₂⁻ + H₃O⁺ + 2 H₂O", "free_energy_at_25_C_kJ_per_mol": {"ωB97M-V": 48.5, "PBE0-D3(BJ)": 45.9, "r²SCAN-D4": 37.8, "LC-ωPBE-D3(BJ)": 48.0, "CCSD(T)": 58.8, "ωB97M-V in C-PCM": 56.2}, "energy_without_thermal_terms_by_ωB97M-V_kJ_per_mol": -14.3, "centre": "Si2", "centre's_charge": 1.86, "centre's_neighbours": [{"atoms": "Si2–C5", "group": "CH₂(Si), which leaves", "length_ang": 1.871, "bond_order": 0.75, "charge": -1.12}, {"atoms": "Si2–O1", "group": "OH", "length_ang": 1.696, "bond_order": 0.67, "charge": -0.87, "hydrogen_bonds_accepted": 1, "angle_from_the_leaving_atom": 120}, {"atoms": "Si2–F3", "group": "F", "length_ang": 1.77, "bond_order": 0.42, "charge": -0.61, "hydrogen_bonds_accepted": 1, "angle_from_the_leaving_atom": 91}, {"atoms": "Si2–F4", "group": "F", "length_ang": 1.738, "bond_order": 0.47, "charge": -0.67, "hydrogen_bonds_accepted": 0, "angle_from_the_leaving_atom": 93}, {"atoms": "Si2–O7", "group": "OH", "length_ang": 1.691, "bond_order": 0.69, "charge": -0.87, "hydrogen_bonds_accepted": 1, "angle_from_the_leaving_atom": 121}]}, {"point": "saddle 4", "what": "Between the two ends of its descents, Si2–C5 breaks, H17 moves from O7 to C5, H18 moves from O9 to O7 and H23 moves from O10 to O9.", "unstable_mode_per_cm": "537i", "that_mode_mostly_changes": ["O7–H17", "C5–H17"], "free_energy_at_25_C_kJ_per_mol": {"ωB97M-V": 162.4, "PBE0-D3(BJ)": 159.5, "r²SCAN-D4": 144.5, "LC-ωPBE-D3(BJ)": 160.6, "CCSD(T)": 175.8, "ωB97M-V in C-PCM": 167.3}, "energy_without_thermal_terms_by_ωB97M-V_kJ_per_mol": 112.1, "centre": "Si2", "centre's_charge": 1.91, "centre's_neighbours": [{"atoms": "Si2–C5", "group": "CH₃(Si), which leaves", "length_ang": 2.027, "bond_order": 0.47, "charge": -1.08}, {"atoms": "Si2–O1", "group": "OH", "length_ang": 1.663, "bond_order": 0.72, "charge": -0.9, "hydrogen_bonds_accepted": 0, "angle_from_the_leaving_atom": 116}, {"atoms": "Si2–F3", "group": "F", "length_ang": 1.69, "bond_order": 0.51, "charge": -0.64, "hydrogen_bonds_accepted": 0, "angle_from_the_leaving_atom": 86}, {"atoms": "Si2–F4", "group": "F", "length_ang": 1.689, "bond_order": 0.51, "charge": -0.64, "hydrogen_bonds_accepted": 0, "angle_from_the_leaving_atom": 86}, {"atoms": "Si2–O8", "group": "OH", "length_ang": 1.67, "bond_order": 0.71, "charge": -0.86, "hydrogen_bonds_accepted": 1, "angle_from_the_leaving_atom": 125}], "other_changing_bonds": [{"atoms": "C5–H17", "length_ang": 1.241, "bond_order": 0.55}, {"atoms": "O7–H17", "length_ang": 1.477, "bond_order": 0.22}]}, "the products' complex"], "barrier_at_25_C_kJ_per_mol": {"ωB97M-V": 162.4, "PBE0-D3(BJ)": 159.5, "r²SCAN-D4": 144.5, "LC-ωPBE-D3(BJ)": 160.6, "CCSD(T)": 175.8, "ωB97M-V in C-PCM": 167.3}}, "net_reaction": {"about": "That bond's reaction with the neutral reagent, between separate molecules in the continuum with no explicit water, each at 1 mol/L but for water, which is pure. Against eight measured equilibria, ωB97M-V's net reactions are 28 kJ/mol (109%) too favourable for the four in which HF replaces a borate's OH, and 6 (47%) off on average for the rest.", "smiles": "O + O[Si](F)(F)C[SiH3] >> C[SiH3] + O[Si](O)(F)F", "free_energy_at_25_C_kJ_per_mol": {"ωB97M-V": -88.8, "PBE0-D3(BJ)": -83.5, "r²SCAN-D4": -93.7, "LC-ωPBE-D3(BJ)": -82.4, "CCSD(T)": -90.6, "ωB97M-V in C-PCM": -95.6}, "energy_without_thermal_terms_by_ωB97M-V_kJ_per_mol": -73.1}, "other_saddles_or_held_points": {"about": "These are the structures' own B3LYP-D4 energies, with no thermal terms, above the reactants' complex. None is on the paths above.", "list": [{"between": ["the reactants' complex", "the products' complex"], "is_a_saddle": true, "energy_kJ_per_mol": 182.8, "changing_bonds_ang": ["Si–C 2.05", "C–H 1.24", "O–H 1.48"]}]}, "starts_in_the_search": 8501, "series": ["Si–CH₂SiH₃, with OH or F on the centre, in which what changes is the number of F groups on the centre", "Si(OH)F₂–CH₂SiH₃ with each etchant"], "structures_ang": {"the separate cluster": ["O -2.133 -0.373 -1.530", "Si -1.218 0.187 -0.316", "F -1.182 1.797 -0.374", "F -1.950 -0.107 1.090", "C 0.461 -0.518 -0.341", "Si 1.703 0.136 0.915", "H -3.053 -0.086 -1.651", "H 0.880 -0.361 -1.351", "H 0.367 -1.610 -0.201", "H 1.187 -0.039 2.296", "H 1.958 1.580 0.682", "H 2.980 -0.606 0.781"], "the reactants' complex": ["O -2.312 0.724 -0.578", "Si -1.659 1.655 0.563", "F -2.344 1.330 1.989", "F -2.170 3.151 0.246", "C 0.161 1.607 0.726", "Si 1.181 2.094 -0.776", "O 0.992 -1.838 -1.844", "O -0.300 -1.990 1.802", "O -1.448 -1.752 -0.720", "O 2.167 -1.627 0.625", "H -2.034 -2.430 -1.090", "H 0.456 2.253 1.572", "H 0.439 0.574 1.001", "H 2.625 1.927 -0.476", "H 0.838 1.242 -1.942", "H 0.931 3.512 -1.139", "H 1.154 -1.043 -2.375", "H -2.016 -0.230 -0.677", "H 1.326 -1.692 1.141", "H -0.621 -1.272 2.367", "H -0.825 -1.922 0.971", "H 1.509 -1.703 -1.010", "H 2.536 -0.760 0.848", "H -0.589 -1.811 -1.224"], "saddle 1": ["O -1.359 0.576 -1.362", "Si -1.622 0.116 0.181", "F -3.185 0.671 0.271", "F -2.038 -1.449 0.371", "C -0.912 1.006 1.639", "Si -1.076 0.125 3.286", "O 0.387 -0.901 0.130", "O 2.473 0.853 -0.472", "O 0.999 0.321 -2.738", "O 0.665 -2.372 -2.186", "H -0.492 0.452 -1.815", "H 0.154 1.232 1.485", "H -1.445 1.968 1.731", "H -0.573 0.989 4.386", "H -2.498 -0.201 3.571", "H -0.299 -1.140 3.303", "H 0.452 -1.542 -0.619", "H 1.148 -0.292 0.005", "H 3.390 0.558 -0.356", "H 2.437 1.738 -0.074", "H 1.658 0.615 -2.070", "H 1.124 0.885 -3.517", "H 0.785 -1.495 -2.614", "H -0.172 -2.711 -2.537"], "intermediate 1": ["O -0.570 -0.630 -0.327", "Si -0.058 1.226 -0.432", "F -1.528 1.403 -1.141", "F 0.219 2.896 -0.536", "C 1.414 0.735 -1.456", "Si 1.084 0.596 -3.295", "O -0.603 -0.832 2.943", "O -2.689 -1.213 1.166", "O -0.041 1.230 1.241", "O 0.948 -2.234 1.140", "H 0.086 -1.236 0.132", "H 2.209 1.487 -1.324", "H 1.812 -0.238 -1.125", "H 0.068 -0.449 -3.583", "H 2.329 0.237 -4.025", "H 0.587 1.885 -3.845", "H -0.531 -0.614 3.884", "H -0.375 -0.008 2.447", "H -3.372 -0.527 1.230", "H -2.147 -1.115 1.983", "H -1.444 -0.811 0.132", "H 0.162 2.093 1.634", "H 1.889 -2.007 1.190", "H 0.549 -1.873 1.965"], "saddle 2": ["O 0.448 1.757 -0.315", "Si 0.840 0.258 -0.896", "F -0.774 -0.197 -1.146", "F 2.474 0.503 -0.494", "C 0.971 -1.405 0.264", "Si 1.493 -2.635 -1.114", "O 0.141 0.205 2.230", "O 1.169 0.063 -2.520", "O -2.463 0.551 1.813", "O -2.266 2.457 -0.179", "H -0.508 1.978 -0.315", "H 0.094 -1.995 0.591", "H 1.833 -1.599 0.928", "H 1.663 -3.918 -0.391", "H 0.432 -2.782 -2.128", "H 2.782 -2.244 -1.719", "H 0.585 -0.508 1.051", "H 0.530 1.095 2.200", "H 2.093 0.225 -2.760", "H -2.794 2.303 -0.979", "H -0.846 0.348 2.123", "H -2.963 0.901 2.566", "H -2.494 1.258 1.126", "H -2.440 3.380 0.065"], "the products' complex": ["O 1.114 -1.489 0.727", "Si 1.013 -1.778 -0.845", "F 2.453 -1.546 -1.528", "F 0.746 -3.348 -1.008", "C -2.288 0.195 0.826", "Si -2.357 -1.534 1.531", "O 1.329 0.946 1.649", "O -0.112 -1.021 -1.698", "O 2.319 2.073 -0.667", "O -0.033 1.577 -2.011", "H 1.168 -0.552 1.095", "H -2.916 0.272 -0.075", "H -1.258 0.464 0.551", "H -3.750 -1.878 1.929", "H -1.915 -2.550 0.541", "H -1.501 -1.662 2.740", "H 0.457 1.333 1.823", "H 0.821 1.841 -1.591", "H -2.653 0.926 1.566", "H 0.055 1.823 -2.944", "H 3.040 1.516 -1.005", "H 2.682 2.973 -0.646", "H -0.095 -0.022 -1.830", "H 1.681 1.442 0.872"], "saddle 3": ["O -2.293 1.076 -1.363", "Si -1.707 0.999 0.214", "F -2.786 0.584 1.406", "F -2.196 2.637 0.419", "C 0.075 1.400 0.642", "Si 1.032 2.219 -0.737", "O 0.646 -1.596 -1.645", "O 0.072 -2.028 1.823", "O -1.311 -0.774 0.031", "O 1.995 -2.375 0.396", "H -2.088 -1.330 -0.137", "H 0.089 2.105 1.490", "H 0.639 0.504 0.943", "H 2.432 2.506 -0.319", "H 1.107 1.350 -1.943", "H 0.416 3.506 -1.152", "H 0.999 -0.828 -2.120", "H -2.163 0.262 -1.870", "H 1.125 -2.208 1.153", "H 0.259 -1.436 2.571", "H -0.528 -1.505 1.182", "H 1.583 -2.055 -0.489", "H 2.720 -1.764 0.611", "H -0.116 -1.245 -1.107"], "intermediate 2": ["O -0.760 0.338 1.127", "Si -0.749 -0.558 -0.313", "F 1.010 -0.356 -0.321", "F -2.486 -0.619 -0.290", "C -0.577 -2.420 -0.254", "Si -0.474 -3.114 1.478", "O -0.780 0.275 -1.785", "O 2.081 1.966 -0.357", "O 0.580 2.560 -2.312", "O 0.667 2.567 1.656", "H -1.656 0.463 1.475", "H 0.333 -2.738 -0.789", "H -1.443 -2.892 -0.745", "H -1.676 -2.756 2.277", "H -0.377 -4.599 1.460", "H 0.720 -2.598 2.200", "H -1.679 0.372 -2.134", "H 0.054 1.722 -2.216", "H 1.816 0.996 -0.349", "H 1.557 2.326 -1.177", "H 1.596 2.330 0.486", "H 1.004 2.510 -3.183", "H 0.120 1.741 1.557", "H 1.121 2.484 2.510"], "saddle 4": ["O 1.428 0.220 -2.455", "Si 0.830 0.362 -0.910", "F -0.733 -0.118 -1.337", "F 2.372 0.685 -0.298", "C 0.878 -1.311 0.232", "Si 1.645 -2.483 -1.089", "O -0.051 0.323 2.160", "O 0.236 1.842 -0.415", "O -2.671 0.730 1.857", "O -2.414 2.453 -0.232", "H 0.766 0.009 -3.129", "H -0.020 -1.925 0.423", "H 1.657 -1.517 0.991", "H 1.711 -3.784 -0.387", "H 0.761 -2.603 -2.265", "H 3.006 -2.048 -1.457", "H 0.444 -0.430 0.990", "H -1.044 0.441 2.073", "H 0.877 2.428 0.012", "H -1.442 2.304 -0.336", "H 0.075 -0.264 2.922", "H -3.127 -0.062 1.532", "H -2.678 1.365 1.094", "H -2.506 3.383 0.022"]}, "run_times": ["search by a learned potential (OrbMol-v2) plus a model of solvation (24 atoms): 928 s on 32 vCPUs (AMD EPYC).", "convergence of saddles, with the descents to their ends, by B3LYP-D4 in C-PCM water, in PySCF, 5 runs (24 atoms): 390 to 820 s each on 8 vCPUs (AMD EPYC).", "relaxation of the lowest candidates by B3LYP-D4 in C-PCM water, in PySCF, 4 runs (24 atoms): 288 to 463 s each on 8 vCPUs (AMD EPYC, Intel Xeon).", "vibrations by B3LYP-D4 in C-PCM water, in PySCF, 8 runs (24 atoms): 460 to 659 s each on 16 vCPUs (AMD EPYC, Intel Xeon).", "search by a learned potential (OrbMol-v2) plus a model of solvation, 2 runs (12 atoms): 79 to 287 s each on 16 vCPUs (AMD EPYC).", "relaxation of the lowest candidates by B3LYP-D4 in C-PCM water, in PySCF, 5 runs (3 to 12 atoms): 17 to 158 s each on 4 vCPUs (AMD EPYC, Intel Xeon).", "vibrations by B3LYP-D4 in C-PCM water, in PySCF, 5 runs (3 to 12 atoms): 7 to 235 s each on 4 vCPUs (AMD EPYC, Intel Xeon).", "search by a learned potential (OrbMol-v2) plus a model of solvation, 3 runs (3 to 8 atoms): 10 to 118 s each on 4 vCPUs (AMD EPYC, Intel Xeon).", "def2-TZVPD single points in PySCF, in four functionals in SMD water, and in ωB97M-V also in C-PCM and a vacuum, 13 runs (3 to 24 atoms): 18 to 1,081 s each on 4 vCPUs (AMD EPYC, Intel Xeon)."]}